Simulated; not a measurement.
{"formula": "Y6Ag5Ga", "space_group": "Cmmm", "property": "electric field gradients and quadrupole couplings", "method": {"name": "r²SCAN", "program": "dft", "known_error": "In our tests on 74 crystals, 83 quadrupole couplings of various elements lay typically 10% from the measured ones, and within 25% four times in five, though small ones can be far off."}, "notes": ["The gradients are for atoms at rest. Vzz is the tensor's principal value of largest size. A coupling is the size of eQVzz/h, for the isotope's tabulated quadrupole moment Q (Stone, IAEA, INDC(NDS)-0833, 2021). A site's number counts its element's sites in the structure's order."], "caution": "Some of these results are doubtful; see the notes after them.", "values": {"sites": {"Y1": {"Vzz_1e21_V_per_m2": -0.25, "asymmetry": 0.25}, "Y2": {"Vzz_1e21_V_per_m2": -0.88, "asymmetry": 0.48}, "Ag1": {"Vzz_1e21_V_per_m2": -1.58, "asymmetry": 0.36}, "Ag2": {"Vzz_1e21_V_per_m2": null}, "Ag3": {"Vzz_1e21_V_per_m2": -1.05, "asymmetry": 0.37}, "Ga": {"Vzz_1e21_V_per_m2": -1.15, "asymmetry": 0.46, "Vzz_axis": "along c", "isotope": "69Ga", "quadrupole_coupling_size_MHz": 4.75, "highest_NQR_line_MHz": 2.46}}}, "structure": {"cell": {"a": 5.099, "b": 15.333, "c": 7.274}, "sites": [["Y", "4k", 0, 0, 0.2517], ["Y", "8n", 0, 0.3343, 0.2504], ["Ag", "2b", 0.5, 0, 0], ["Ag", "4i", 0, 0.1679, 0], ["Ag", "4j", 0, 0.1667, 0.5], ["Ga", "2c", 0.5, 0, 0.5]], "relaxed_in": "r²SCAN", "starting_structure": "a calculated one from the Alexandria database"}, "ground_state": {"method": "r²SCAN", "program": "dft", "energy_above_hull_meV_per_atom": 9, "magnetic_order": "none"}, "notes_on_the_results": {"notes": ["In 10²¹ V/m², Vzz comes out as −0.31 (asymmetry 0.17) at Ag2. That isn't given as a value, since it changes much with the k-points.", "At Ga, a coarser mesh of k-points changes the gradient by 7%.", "By Löwdin's projections, Ga's p orbital along the axis of Vzz holds 0.96 electrons, and the two across it 0.95 each on average. These counts move charge from anions to cations, so they compare only between sites with like neighbours, and to about 0.03 electron. In our tests an imbalance of under 0.2 electron followed the gradient poorly.", "At Y1, Y2, Ag1 and Ag3, a coarser mesh of k-points may change the gradient by up to a quarter, or by 0.04 × 10²¹ V/m² where it is small."]}, "run_times": {"this_property": ["r²SCAN single point with electric field gradients, 2 runs (12 atoms): 10 s (320 k-points) and 15 s (648 k-points) on 16 vCPUs (AMD EPYC).", "r²SCAN single point (12 atoms, 320 k-points): 17 s on 16 vCPUs (AMD EPYC).", "Together these used 11 vCPU-minutes."]}}